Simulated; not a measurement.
{"step": "AlH(CH3)2* + RhCl(PF3)2* → AlH(CH3)2Cl* + Rh(PF3)2*", "face": "RhAl(110)", "about": "Part of a network of reactions for the thermal atomic layer deposition of RhAl on itself. The slab was cut from the crystal at rev-vdW-DF2's lattice (a = 2.990 Å), and is 6.4 Å thick, with its lowest 50% of atoms held and Al and Rh outermost. In rev-vdW-DF2 it had the lowest surface energy of 8 endings of 5 low-index faces that aren't polar, each in its smallest cell, at chemical potentials midway between those of the film's equilibria with its two neighbouring solids. In rev-vdW-DF2's tests of this slab with Cl, CO and an adatom, a finer k-mesh than the energies' moved an energy of adsorption by up to 0.04 eV (2.3%), a wider cell (where the site was the same) by 0.009 eV (0.5%), and more held layers by 0.06 eV (3.7%), where the percentages are of those energies' mean size.", "method": "Plane-wave PAW DFT in our DFT code. rev-vdW-DF2 made the structures and vibrations, from starts that learned potentials proposed, and r²SCAN+rVV10, optB88-vdW and RPBE are single points on those structures. optB88-vdW is close kin to rev-vdW-DF2, so their agreement shows little, and RPBE has no dispersion, so it binds large fragments too weakly. A star marks what is adsorbed. Each fragment is alone in its cell on a clean face, where a film that grows is crowded and rough. Energies are electronic, with no zero-point energy unless they say so. The slab is Al56Rh56, with its lowest 56 atoms held, in a cell of 1.77 nm² by 25 Å, with a dipole correction. Its k-mesh is 2×2 shifted for structures and 2×2 shifted for energies, which are extrapolated from a Gaussian smearing of 0.2 eV. Each energy had a search for lower electronic states. rev-vdW-DF2's also tested for a magnet, and the other methods have spin only where it found one. Wavenumbers are with the slab held still, so by the reduced mass the stretch of a bond to one of its atoms is too low, by up to about half where that atom is much the lighter. Reactants and products are each at their lowest found, and apart, from runs that aren't among those timed here. For a metal complex that any cycle doses, a whole silane, H2, O2, O3 and N2O, that is only among the forms in which it lands from the gas. Atoms count as bonded within 1.22 times the sum of their covalent radii plus 0.1 Å, and hollows of different stacking aren't told apart.", "search": "The learned potential PET-MAD began 36 scans and 80 guesses with the bonds half made, and refined the lowest. Another learned potential climbed from 32 copies of the lowest tops. DFT tried 1 of the lowest paths, and a lower one may exist. Moves between sites and conformers are taken to be faster than the step. One calculator jumped between all these structures, which is the likely cause of any warning on its trajectory's energy.", "known_errors": ["Against 15 barriers of small molecules on Ru, Rh, Ir and NiAl, derived from measurements (three are those of functionals that match molecular beams, one of them RPBE), the mean absolute error was 0.41 eV (46% of the mean size) in rev-vdW-DF2, 0.50 (55%) in r²SCAN+rVV10, 0.35 (39%) in optB88-vdW and 0.16 (18%) in RPBE. On average rev-vdW-DF2 put the 7 from the gas 0.56 eV (77%) too low, the 5 splittings on the surface 0.29 eV (31%) too low and the 3 recombinations 0.28 eV (22%) too high. In rev-vdW-DF2, 29 differences between them of over 0.2 eV (0.87 on average) were 58% off, and 86% had the right sign. So rev-vdW-DF2 missed our pass mark (0.2 eV and 25%, with differences under 50% off and 85% right in sign). RPBE met it. Trends between faces are barely tested. No measured case had a halogen, a precursor or a large ligand, or was on Mo or a silicide.", "In all 26 whole reactions that were checked against tabulated enthalpies (of metal halides, carbonyls and RuO₄), all four methods put the way from the gaseous precursor to the film too far uphill, by a mean 1.6 to 1.9 eV a molecule (47% to 57% of the mean size). Their spread doesn't show this error, and how it's shared among the steps is unknown.", "A random 162 steps were searched again on PET-MAD alone, about three times as hard and from another seed. In rev-vdW-DF2 its top was over 0.1 eV lower (about 14% of a typical barrier) in 24, and that much higher in 11. Only 10 of the lower ones were converged saddles that lead to the products, and those were at most 0.5 eV lower.", "As a test of the program alone, VASP made r²SCAN+rVV10 single points on the same structures for 1099 steps of smaller fragments without spin. Its barriers differed from our DFT code's by a mean 0.004 eV (0.6% of their mean size), and by at most 0.03."], "outcome": "On the lowest proposed path DFT couldn't converge this step's saddle, so the barrier is only an estimate, which may be too high or too low. The top is no stationary point: DFT relaxed it with its reacting coordinates held where PET-MAD's path was highest, and with springs on any other bond within the adsorbate that was about to part. Its distances from the slab were held too, as a first relaxation slid away from that point or was otherwise unsound. ", "reaction_energy_eV": {"rev-vdW-DF2": -0.91, "r²SCAN+rVV10": -0.99, "optB88-vdW": -0.86, "RPBE": -0.82, "range": "0.17 eV, 19% of their mean size (0.13 eV without RPBE)", "signs": "agree"}, "in_rev-vdW-DF2": {"apart": {"AlH(CH3)2*": "Al to 2 Al and 2 Rh; H to 1 Rh", "RhCl(PF3)2*": "Rh to 2 Al and 2 Rh; Cl to 1 Rh", "AlH(CH3)2Cl*": "Al to 2 Al and 2 Rh; C to 1 Rh; Cl to 1 Al; H to 1 Rh", "Rh(PF3)2*": "Rh to 2 Al and 2 Rh"}, "at_the_top": {"bonds_to_the_slab_Å": {"Al1–Rh(s)": [2.58, 2.58], "Al1–Al(s)": [2.85, 2.87], "C2–Al(s)": [2.48], "H10–Rh(s)": [1.66], "Rh11–Rh(s)": [2.64, 2.68], "Rh11–Al(s)": [2.79, 2.99], "Cl12–Al(s)": [2.3], "Cl12–Rh(s)": [2.62]}, "own_bonds_Å": {"Al1–C2": 2.13, "Al1–C6": 1.98, "Al1–H10": 1.89, "Al1–Cl12": 2.79, "Rh11–P14": 2.16, "F13–P14": 1.59, "P14–F15": 1.57, "P14–F16": 1.59, "Rh11–P18": 2.17, "F17–P18": 1.59, "P18–F19": 1.57, "P18–F20": 1.58}, "bader_charge_e": -0.76, "bader_charges_e": {"Al1": 2.13, "C2": -0.77, "C6": -0.67, "Rh11": -0.34, "Cl12": -0.73, "F13": -0.81, "P14": 2.39, "F15": -0.79, "F16": -0.81, "F17": -0.81, "P18": 2.41, "F19": -0.79, "F20": -0.81}, "work_function_eV": {"clean": 5.02, "with_it": 5.13}, "d_band_centre_of_the_bonded_atoms_when_clean_eV": -1.62, "largest_move_of_a_slab_atom_Å": 0.23, "wavenumbers_cm-1": "48i 18i 10 24 31 33 59 59 68 78 83 101 117 138 150 156 164 169 172 176 201 216 232 253 265 285 294 326 337 345 357 395 459 480 486 496 582 616 636 715 776 791 797 805 816 852 858 1159 1175 1364 1374 1394 1406 1684 2863 2910 2925 2997 3003 3015", "structure_Å": "Al1 0.00 0.00 1.98; C2 1.27 -1.54 2.70; H3 1.75 -0.82 3.39; H4 2.13 -2.15 2.35; H5 0.63 -2.22 3.27; C6 -1.01 0.24 3.67; H7 -1.97 0.75 3.54; H8 -1.19 -0.75 4.10; H9 -0.42 0.82 4.39; H10 1.47 1.10 1.53; Rh11 -4.88 1.78 2.03; Cl12 -0.87 2.65 1.92; F13 -6.52 4.43 3.15; P14 -6.27 2.87 3.27; F15 -6.11 2.81 4.84; F16 -7.79 2.41 3.22; F17 -4.05 -1.24 3.03; P18 -5.04 -0.01 3.23; F19 -4.95 0.07 4.80; F20 -6.39 -0.84 3.15; Al(s) 1.28 -1.85 0.23; Al(s) -1.19 1.59 -0.09; Rh(s) 1.35 0.75 -0.09; Rh(s) -1.14 -0.93 -0.15; Al(s) -3.58 -0.10 0.11; Al(s) -6.05 3.39 0.07; Rh(s) -3.65 2.49 -0.19; Rh(s) -6.06 0.73 -0.13; Rh(s) -1.23 4.24 -0.13"}}, "notes": ["Whatever has over nine atoms other than H is in a wider cell than the rest. Each energy is taken against its own cell's clean slab."], "notes_on_the_results": {"doubts": ["AlH(CH3)2* is 0.44 eV higher in rev-vdW-DF2 in the lowest pose found with no bond past the usual limit.", "AlH(CH3)2Cl* is 1.09 eV higher in rev-vdW-DF2 in the lowest pose found with no bond past the usual limit."]}, "run_times": ["a search for a fragment's poses with the learned potential PET-MAD (122 atoms): 1,393 s on 16 vCPUs (Intel Xeon).", "a search for a step's saddles with the learned potential PET-MAD (132 atoms): 4,764 s on 16 vCPUs (Intel Xeon).", "rev-vdW-DF2 search for a saddle and its ends in our DFT code, with the learned potential PET-MAD choosing the steps (132 atoms): 2,191 s on 16 vCPUs (AMD EPYC).", "rev-vdW-DF2 relaxation of a slab in our DFT code (112 atoms): 67 s on 16 vCPUs (AMD EPYC).", "rev-vdW-DF2 single point on a slab in our DFT code, with a search for lower electronic states, 3 runs (112 to 132 atoms): 44 to 496 s each on 16 vCPUs (AMD EPYC).", "r²SCAN+rVV10 single point on a slab in our DFT code, with a search for lower electronic states, 2 runs (112 to 132 atoms): 207 to 224 s each on 16 vCPUs (AMD EPYC).", "optB88-vdW single point on a slab in our DFT code, with a search for lower electronic states, 2 runs (112 to 132 atoms): 58 to 98 s each on 16 vCPUs (AMD EPYC).", "RPBE single point on a slab in our DFT code, with a search for lower electronic states, 2 runs (112 to 132 atoms): 45 to 69 s each on 16 vCPUs (AMD EPYC, Intel Xeon).", "searches for saddles and their ends with a learned potential, and not DFT (132 atoms): 45 s on one shared H100.", "rev-vdW-DF2 relaxation of a held top in our DFT code, with the learned potential PET-MAD choosing the steps (132 atoms): 459 s on 16 vCPUs (Intel Xeon).", "rev-vdW-DF2 force constants of an adsorbate by finite differences in our DFT code, 4 runs (132 atoms): 1,097 to 2,974 s each on 16 vCPUs (Intel Xeon)."]}